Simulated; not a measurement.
{"formula": "Na2TlPbCl6", "space_group": "R3", "property": "electric field gradients and quadrupole couplings", "method": {"name": "r²SCAN+rVV10", "program": "dft", "known_error": "In our tests on 74 crystals, none a known magnet or with a U, 83 quadrupole couplings lay typically 10% from the measured ones, but small ones can be far off, and in four salts with nearly degenerate d orbitals Fe's Mössbauer splittings were mostly 1.6 to 3 times too large."}, "notes": ["The gradients are for atoms at rest. Vzz is the tensor's principal value of largest size. A coupling is the size of eQVzz/h, for the isotope's tabulated quadrupole moment Q (Stone, IAEA, INDC(NDS)-0833, 2021). A site's number counts its element's sites in the structure's order.", "Spin–orbit coupling is left out, which can move the gradients at and beside Tl and Pb. In our tests it moved some heavy elements' by next to nothing, and Bi's in Bi₂Se₃ by over half.", "We haven't compared a gradient at Tl and Pb with measurement, so the known error doesn't cover it.", "The gradients are those of the magnetic state, whose order, uneven filling of the orbitals or slight distortion can give a site a gradient or an asymmetry that the structure's symmetry forbids. Where it makes a site's atoms differ, the largest is given. An NQR line leaves out the hyperfine field of that order, which would split it.", "The remaining notes are on the crystal's structure and ground state.", "r²SCAN+rVV10 can choose the wrong magnetic order, or give one to a crystal that really has none."], "caution": "The crystal's structure or ground state is in some doubt; see the notes after the results.", "values": {"sites": {"Na1": {"Vzz_1e21_V_per_m2": 0.12, "asymmetry": 0.02, "isotope": "23Na", "quadrupole_coupling_size_MHz": 0.302, "highest_NQR_line_MHz": 0.151}, "Na2": {"Vzz_1e21_V_per_m2": 0.184, "asymmetry": 0.0, "isotope": "23Na", "quadrupole_coupling_size_MHz": 0.463, "highest_NQR_line_MHz": 0.232}, "Tl": {"Vzz_1e21_V_per_m2": 2.79, "asymmetry": 0.01}, "Pb": {"Vzz_1e21_V_per_m2": 4.61, "asymmetry": 0.07}, "Cl1": {"Vzz_1e21_V_per_m2": 9.16, "asymmetry": 0.29, "Vzz_axis": "at 70° to its shortest bond (to Na)", "isotope": "35Cl", "quadrupole_coupling_size_MHz": 18.1, "highest_NQR_line_MHz": 9.17}, "Cl2": {"Vzz_1e21_V_per_m2": 7.21, "asymmetry": 0.32, "Vzz_axis": "at 79° to its shortest bond (to Na)", "isotope": "35Cl", "quadrupole_coupling_size_MHz": 14.3, "highest_NQR_line_MHz": 7.24}}}, "structure": {"cell": {"a": 7.1, "c": 18.84}, "sites": [["Na", "3a", 0, 0, 0], ["Na", "3a", 0, 0, 0.4997], ["Tl", "3a", 0, 0, 0.2012], ["Pb", "3a", 0, 0, 0.7019], ["Cl", "9b", 0.0127, 0.3095, 0.5976], ["Cl", "9b", 0.021, 0.7114, 0.0979]], "relaxed_in": "r²SCAN+rVV10", "starting_structure": "a calculated one from the Alexandria database"}, "ground_state": {"method": "r²SCAN+rVV10", "program": "dft", "energy_above_hull_meV_per_atom": 85, "magnetic_order": "antiferromagnetic"}, "notes_on_the_results": {"notes": ["By Löwdin's projections, Cl1's p orbital along the axis of Vzz holds 1.71 electrons, and the two across it 1.91 each on average; Cl2's p orbital along the axis of Vzz holds 1.73 electrons, and the two across it 1.90 each on average. These counts move charge from anions to cations, so they compare only between sites with like neighbours, and to about 0.03 electron. In our tests an imbalance of under 0.2 electron followed the gradient poorly.", "The remaining notes are on the crystal's structure and ground state.", "In r²SCAN+rVV10, a gap as narrow as this crystal's is often half the real one, or less."]}, "run_times": {"this_property": ["r²SCAN+rVV10 single point with electric field gradients (20 atoms, 200 k-points, spin-polarised): 2.7 min on 16 vCPUs (Intel Xeon).", "r²SCAN+rVV10 single point (20 atoms, 200 k-points, spin-polarised): 3.8 min on 16 vCPUs (Intel Xeon).", "Together these used 1.7 vCPU-hours."]}}